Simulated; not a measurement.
{"formula": "(H5O2)2(SO4)", "space_group": "P-42_1c", "property": "orbital make-up of the electronic states", "method": {"name": "r²SCAN+rVV10, with Löwdin's projections of the states", "program": "our DFT code", "known_error": "In our tests on 61 crystals, our DFT code and VASP agreed within 0.05 eV on a centre and 1 point on a share nine times in ten, but another choice of orbitals often changes a share by 10 to 60% of itself, and typically moves a centre by 0.1 eV, or by 0.3 for an early metal's d and 0.7 for a metal's p."}, "notes": ["Our DFT code projects the states on free atoms' orbitals, made orthogonal by Löwdin's method, and our own script averages over energy, so counts and shares are approximate.", "A shell's centre is the mean energy of the middle 80% of its filled states, over all its element's atoms, and its marks are the means around their 10% and 90% points. Its count includes its share of the bonds, so a formally empty shell has one too.", "What a shell has below the lowest energy that is counted, as in the 2s bands of N, O and F, is left out, so its count can be short.", "Energies are from the valence-band top, and states are counted down to −12 eV. A shell may have gaps between its marks, so its centre is a mean and needn't be a level. Weight in a distant band can pull a mark far out, and the centre too.", "The shares of the highest filled and the lowest empty state are means over any states that are degenerate with them. Those within 0.3 eV can differ, since a flatter band nearby can outweigh that state.", "The remaining notes are on the crystal's structure and ground state.", "In a crystal of molecules, the gap in r²SCAN+rVV10 was typically 35 to 45% narrower than by G₀W₀ in our tests."], "caution": "Some of these results are doubtful; see the notes after them.", "structure": {"cell": {"a": 7.388, "c": 6.152}, "sites": [["H", "4d", 0, 0.5, 0.0713], ["H", "8e", 0.0015, 0.7327, 0.6728], ["H", "8e", 0.1497, 0.6897, 0.095], ["S", "2a", 0, 0, 0], ["O", "8e", 0.0578, 0.6522, 0.563], ["O", "8e", 0.0909, 0.1382, 0.8638]], "relaxed_in": "r²SCAN+rVV10", "starting_structure": "a measured one, of the deuterated compound, from the Crystallography Open Database"}, "values": {"filled_shells": {"H 1s": {"electrons_per_atom": 0.4, "centre_eV": -7.13, "lower_mark_eV": -8.0, "upper_mark_eV": -4.5}, "S 3p": {"electrons_per_atom": 1.2, "centre_eV": -5.57, "lower_mark_eV": -7.4, "upper_mark_eV": -3.5}, "O 2p": {"electrons_per_atom": 4.9, "centre_eV": -3.27, "lower_mark_eV": -7.4, "upper_mark_eV": -0.3}}, "shares_within_0.3_eV_of_the_valence_band_top_percent": {"O 2p": 99, "the rest": 1}, "shares_within_0.3_eV_of_the_conduction_band_bottom_percent": {"H 1s": 55, "O 2p": 3, "the rest": 42}, "shares_of_the_highest_filled_state_percent": {"O 2p": 99, "the rest": 1}, "shares_of_the_lowest_empty_state_percent": {"H 1s": 56, "O 2p": 2, "the rest": 42}}, "ground_state": {"method": "r²SCAN+rVV10", "program": "our DFT code", "energy_above_hull_meV_per_atom": 0, "magnetic_order": "none"}, "notes_on_the_results": {"notes": ["The rest of the states lies in shells that aren't named, such as most elements' outer s, or in no orbital, as between the atoms. At the conduction-band bottom it is so large that the named shells are a poor description.", "The remaining notes are on the crystal's structure and ground state.", "Its volume ends 6% smaller than in the measured structure from which it began. The calculation leaves out thermal and zero-point expansion."]}, "run_times": {"this_property": ["Our DFT code, r²SCAN+rVV10 single point with density of states (38 atoms, 4×4×4 k-mesh, 576-point k-mesh for the density of states): 38 s on 16 vCPUs (AMD EPYC)."]}}